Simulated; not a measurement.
{"formula": "Mg3Pt2Ga4", "space_group": "C2/m", "property": "relaxed structure and formation energy", "method": {"name": "r²SCAN", "program": "our DFT code", "known_error": "On alloys and other crystals with few anions or none in our tests, it missed measured formation enthalpies by 0.05 eV per atom and volumes by 1.5% on average. Its competing phases and elements may have used any of our builds. Put on one zero, their energies agreed within 0.13 meV per atom in nine of ten, but about one magnetic run in fifty ended in another state."}, "notes": ["A learned potential took the relaxation's first steps, and DFT finished it. No distortion of lower symmetry was looked for, except any that an order of spins or orbitals brings, so the crystal may be unstable against one.", "The values with spin–orbit coupling rest on a further run, with no atom moved. All the others leave it out. In our tests on six compounds, our DFT code and VASP differed by 0.01 eV per atom on average in the coupling's effect on the formation energy.", "The hull is built from a list of measured and predicted phases of these elements, in the same method. Most of those were relaxed by a learned potential and then loosely by DFT, which in a few left the potential's cell as it was.", "In our tests the cohesive energies of 22 transition metals missed by 0.4 eV per atom on average, and a compound carries its elements' errors in proportion.", "The states at the Fermi level are averaged over about 0.1 eV.", "A label such as Mg1 counts that element's sites, in the structure's order.", "The formation energy is relative to hcp Mg, fcc Pt and α-Ga.", "Our list of phases has no other structure of this formula, so none was compared."], "structure": {"cell": {"a": 9.75, "b": 4.332, "c": 8.201, "beta": 119.34}, "sites": [["Mg", "2a", 0, 0, 0], ["Mg", "4i", 0.3383, 0, 0.3271], ["Pt", "4i", 0.3896, 0, 0.7249], ["Ga", "4i", 0.0939, 0, 0.4253], ["Ga", "4i", 0.3135, 0, 0.9766]], "relaxed_in": "r²SCAN", "before_relaxation": {"source": "a calculated one from the Alexandria database", "space_group": "C2/m", "cell": {"a": 9.835, "b": 4.346, "c": 8.326, "beta": 119.16}, "sites": [["Mg", "2a", 0, 0, 0], ["Mg", "4i", 0.3384, 0, 0.3255], ["Pt", "4i", 0.3893, 0, 0.7256], ["Ga", "4i", 0.0932, 0, 0.4246], ["Ga", "4i", 0.3123, 0, 0.9756]]}}, "values": {"formation_energy_eV_per_atom": -0.592, "energy_above_hull_meV_per_atom": 12, "cohesive_energy_eV_per_atom": 3.69, "band_gap_eV": 0.0, "states_at_fermi_level_per_eV_per_atom": 0.25, "unenhanced_sommerfeld_coefficient_mJ_per_K2_per_mol_of_atoms": 0.59, "density_g_per_cm3": 8.16, "volume_Å3_per_atom": 16.78, "magnetic_order": "none", "formation_energy_with_spin_orbit_eV_per_atom": -0.581, "band_gap_with_spin_orbit_eV": 0.0, "states_at_fermi_level_with_spin_orbit_per_eV_per_atom": 0.26, "dimensions_of_bonding": 3, "is_polar": false, "nearest_neighbours_Å": {"Pt–Ga": 2.51, "Mg–Ga": 2.76}, "neighbours": {"Mg1": "8 Ga (4 at 2.77, 2 at 3.14 and 2 at 3.16 Å), 4 Pt at 2.93 Å and 2 Mg at 3.07 Å", "Mg2": "8 Ga at 2.76 to 3.10 Å, 4 Pt (1 at 2.89, 2 at 2.98 and 1 at 3.05 Å) and 2 Mg at 3.04 and 3.07 Å", "Pt": "5 Ga at 2.51 to 2.73 Å and 6 Mg at 2.89 to 3.05 Å", "Ga1": "3 Pt (2 at 2.54 and 1 at 2.72 Å), 1 Ga at 2.66 Å and 6 Mg at 2.82 to 3.14 Å", "Ga2": "2 Pt at 2.51 and 2.73 Å, 2 Ga at 2.62 Å and 6 Mg at 2.76 to 3.16 Å"}, "shortest_distances_of_other_pairs_Å": {"Pt–Pt": 3.93}, "lowest_mixture_of_other_formulas": [{"formula": "MgPtGa2", "space_group": "Cmcm", "share_of_atoms": 0.571, "formation_energy_eV_per_atom": -0.637, "structure_is_from": "OQMD"}, {"formula": "Mg2PtGa", "space_group": "P6_3/mmc", "share_of_atoms": 0.318, "formation_energy_eV_per_atom": -0.709, "structure_is_from": "OQMD"}, {"formula": "Mg2Ga5", "space_group": "I4/mmm", "share_of_atoms": 0.111, "formation_energy_eV_per_atom": -0.137, "structure_is_from": "the Materials Project"}], "energy_above_that_mixture_meV_per_atom": 12}, "notes_on_the_results": {"notes": ["The relaxed crystal is itself among the listed phases, one from Alexandria.", "No moments survive from a start with parallel spins."]}, "run_times": {"relaxation_and_ground_state": ["The learned potential PET-MAD, first guess at the structure, which DFT may not use (9 atoms): 9 s on 4 vCPUs (Intel Xeon).", "Our DFT code, r²SCAN single point, 2 runs (9 atoms): 8 s (240 k-points, light settings) and 9 s (72 k-points, spin-polarised) on 4 vCPUs (AMD EPYC).", "Our DFT code, r²SCAN single point, 2 runs (9 atoms): 5 s (240 k-points, spin-polarised, light settings) and 7 s (576 k-points) on 16 vCPUs (AMD EPYC).", "Our DFT code, r²SCAN relaxation, 2 runs (9 atoms): 7 s (240 k-points, 7 steps) and 10 s (576 k-points, 5 steps) on 16 vCPUs (AMD EPYC).", "Our DFT code, r²SCAN single point with band energies (9 atoms, 324 k-points, bands at 414 k-points): 18 s on 16 vCPUs (Intel Xeon).", "Our DFT code, r²SCAN single point with density of states (9 atoms, 162 k-points, 1,296-point k-mesh for the density of states): 7 s on 16 vCPUs (AMD EPYC).", "Our DFT code, r²SCAN+SOC single point with density of states (9 atoms, 162 k-points, 1,296-point k-mesh for the density of states): 40 s on 16 vCPUs (Intel Xeon).", "Together these used 27 vCPU-minutes."]}}